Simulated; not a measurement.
{"property": "migration barrier of a dopant or an impurity", "host": "TiO2", "host_structure": "anatase", "guest": "Ru", "defect": "interstitial Ru", "charge": 4, "unpaired_electrons": 2, "choice_of_charge": "A rough first look in r²SCAN tried the charges +4, +3, +2 and +1, and set aside +1, for which it had no lowest form that held its carriers. This one was taken as the lowest of the rest over part of the gap. It needn't be the stable one at a given Fermi level.", "definition": "The highest point of the lowest path that was found on which the guest can travel without end in at least one direction, counted from the defect's lowest form (a form is a relaxed local minimum), at a fixed charge and spin. As for diffusion in equilibrium, the path needn't pass through that form, though a guest that starts there has to get out of it first. The guest may take a host atom's site while that atom stays beside it (within 3.3 Å for the lowest form, unless the path has a lower one, and about 4.7 Å on the way, or 0.3 Å more in the larger cell). It leaves out the energy to form the defect, and any trapping at others.", "method": "Plane-wave PAW DFT in our DFT code, on the host's r²SCAN lattice, with the supercell fixed and all atoms free. Forms were relaxed from many starts and joined by climbing-image elastic bands, in r²SCAN at 420 eV, in 96 sites with one mean-value k-point. The search then went on from its low forms and hops in 216 sites with one mean-value k-point. In all it took 194 relaxations and 152 bands in r²SCAN. r²SCAN's barrier is from single points on the deciding structures, at 520 eV with 2×2×2 k-points. HSE06's adds to each of those the change from r²SCAN to HSE06 in the 96-site cell, where both relaxed the forms and the bands. HSE06 had no search of its own. The number of unpaired electrons was held, and a path on which it changes could be lower. A charged cell has a uniform background, and no correction, which would nearly cancel in a barrier. There is no zero-point, thermal, spin–orbit or added dispersion term.", "known_errors": "Against measured barriers of interstitials, r²SCAN missed 13 in covalent semiconductors, mostly silicon, by 0.11 eV on average (at worst 0.75 too low); 5 of H, Li and He in TiO₂, SnO₂ and In₂O₃ by 0.42 eV on average (at worst 1.15 too low); and 10 loosely measured ones, most in nitrides, by 0.43 eV on average (at worst 1.15 too low). HSE06 did about as well. None was of a halogen or in HfO₂, ZrO₂ or Al₂O₃, and a measured barrier can include trapping or be along a harder direction. The search can miss a lower form or path. A second one, with other random starts and twice the effort, moved 3 of 97 barriers by over 0.1 eV. VASP, on the same structures, came within 0.02 eV of 18 r²SCAN barriers of closed-shell defects in hosts with a gap, on average, and 0.11 at worst.", "migration_barrier_eV": {"r2SCAN": 1.43, "HSE06": 1.57}, "r2SCAN_barrier_is_for_travel": "in all three dimensions", "directions": {"about": "These are r²SCAN's as relaxed, and those by extent count from form A. Directions and planes are in the conventional cell, and stand for their equivalents, which together may span more dimensions than one path does. All but the lowest had a lighter search, and so are upper bounds.", "r2SCAN_barriers_by_extent_of_travel_eV": {"in all three dimensions": 1.42}, "if_it_never_rests_on_a_host_site": {"r2SCAN_barrier_eV": 1.37, "from_a_form_whose_r2SCAN_energy_is_eV": 0.06, "which_is": "Ru between the sites. Nearest to the guest are 6 O at 1.97 to 2.00 Å."}}, "path": {"about": "Structures and energies here are r²SCAN's as relaxed, before the final single points, and energies count from form A. A letter stands for all of a form's copies by symmetry, and a hop may be taken either way. Up to five of the lowest forms are listed, with those on the path. Other atoms than those named may lie well off their sites.", "forms": {"A": {"r2SCAN_energy_eV": 0.0, "is": "Ru on a site of Ti, with a displaced Ti atom 2.6 Å from it. Nearest to the guest are 6 O at 1.93 to 2.11 Å."}, "B": {"r2SCAN_energy_eV": 0.06, "is": "Ru between the sites. Nearest to the guest are 6 O at 1.97 to 2.00 Å."}, "C": {"r2SCAN_energy_eV": 0.26, "is": "Ru on a site of Ti, with a displaced Ti atom 2.7 Å from it. Nearest to the guest are 6 O at 1.92 to 2.05 Å."}, "D": {"r2SCAN_energy_eV": 0.33, "is": "Ru between the sites. Nearest to the guest are 6 O at 1.89 to 2.04 Å."}, "E": {"r2SCAN_energy_eV": 0.36, "is": "Ru on a site of Ti, with a displaced Ti atom 2.7 Å from it. Nearest to the guest are 6 O at 1.93 to 2.05 Å."}}, "hops": [{"hop": 1, "between": ["B", "D"], "largest_moves": "Ru by 1.5 Å", "r2SCAN_energies_along_it_eV": [0.06, 0.55, 0.83, 1.06, 1.42, 0.79, 0.33], "is_the_highest": true, "its_moments_or_occupations_change_on_the_way": true}], "a_sequence_of_hops_that_repeats": [1, 1], "at_the_highest_saddle": "Nearest to the guest are 5 O at 1.93 to 2.07 Å and 1 O at 2.34 Å.", "r2SCAN_top_of_the_lowest_path_found_that_passes_through_A_as_relaxed_eV": 3.03}, "other_spins_with_energies_over_this_lowest_form": [{"unpaired_electrons": 0, "is_a_closed_shell": true, "lowest_form_eV": {"r2SCAN_in_the_smaller_cell": 0.43}, "top_of_its_path_eV": {"r2SCAN_in_the_smaller_cell": 1.87}}], "r2SCAN_as_relaxed_by_sites_in_the_supercell_eV": {"96": 1.39, "216": 1.43, "96, for the larger cell's form and saddle": 1.39}, "structures": {"about": "The cells are the host's r²SCAN ones. The atoms are those within 4.5 Å of the guest, in Å from it, as r²SCAN relaxed them. The saddle needn't lie beside the lowest form.", "space_group": "I4_1/amd (141)", "conventional_cell_ang": [[3.778, 0.0, 0.0], [0.0, 3.778, 0.0], [0.0, 0.0, 9.583]], "supercell_ang": [[0.0, 11.334, -9.583], [-11.334, 0.0, -9.583], [-11.334, 0.0, 9.583]], "lowest_form": ["Ru 0.00 0.00 0.00", "O -0.12 0.00 -1.92", "O -0.02 1.89 0.40", "O -0.02 -1.90 0.40", "O 1.89 0.00 -0.43", "O -2.01 0.00 -0.02", "O 0.04 0.00 2.11", "Ti -1.87 0.00 1.84", "Ti 1.90 0.00 -2.42", "Ti 0.13 2.06 2.42", "Ti 0.13 -2.07 2.42", "Ti -1.96 0.00 -2.53", "O -1.93 1.69 2.64", "O -1.93 -1.70 2.64", "Ti 3.76 0.00 0.02", "O 1.79 1.88 -2.81", "O 1.79 -1.89 -2.81", "Ti -0.06 3.83 -0.07", "Ti -0.06 -3.83 -0.07", "O 1.91 1.94 2.77", "O 1.91 -1.95 2.77", "O -1.95 1.90 -2.81", "O -1.95 -1.90 -2.81", "Ti -4.06 0.00 -0.08", "O 1.83 3.77 -0.43", "O 1.83 -3.78 -0.43", "O 3.76 1.89 0.40", "O 3.76 -1.90 0.40", "O 3.75 0.00 1.97", "O 3.72 0.00 -2.03", "O -1.96 3.74 -0.42", "O -1.96 -3.74 -0.42", "O -3.80 0.00 -1.94", "O -0.07 3.82 1.97", "O -0.07 3.80 -2.00", "O -0.07 -3.80 -2.00", "O -0.07 -3.82 1.97", "O -3.80 0.00 2.01", "O -3.95 1.89 0.40", "O -3.95 -1.89 0.40"], "highest_saddle": ["Ru 0.00 0.00 0.00", "O -1.76 0.42 0.68", "O 0.15 -1.40 1.34", "O 0.20 0.69 -1.83", "O -1.32 -1.23 -0.96", "O 1.98 0.40 0.48", "O 0.15 2.03 1.15", "Ti -1.87 0.56 -1.68", "O 1.91 -1.39 -1.06", "Ti -1.91 -1.59 1.08", "Ti 2.25 0.50 -1.61", "Ti 2.22 -1.55 0.98", "O -1.83 2.33 -1.06", "Ti -1.78 2.46 0.94", "Ti 2.11 2.41 0.89", "O 2.22 2.34 -1.09", "Ti 0.19 -1.48 3.39", "O 0.15 0.43 3.69", "O -1.75 -1.54 2.93", "O -1.78 -3.33 0.47", "O 0.18 -3.36 -1.89", "O 2.07 -1.50 2.90", "O -1.72 0.49 -3.52", "O 2.09 -3.33 0.50", "Ti 0.20 0.47 -3.97", "Ti 0.17 2.31 3.33", "O 2.08 0.45 -3.49", "Ti -1.67 -3.43 -1.50", "O -1.69 2.42 2.87", "O -3.66 0.34 -1.92", "O -3.69 -1.44 1.32", "Ti 2.06 -3.32 -1.51", "O 2.02 2.38 2.84", "O 4.00 -1.40 1.30", "O 4.03 0.38 -1.91", "O -3.62 2.31 1.31"]}, "warnings_in_any_run_including_those_set_aside": {"cutoff_below_recommended": "The cutoff of 420 eV is below the recommended 500 eV.", "changed_orbitals": "An atom's p, d or f electrons moved to other orbitals or atoms between two SCF runs.", "changed_spin": "The magnetic moment of an atom or the cell changed by 0.7 Bohr magnetons between two SCF runs.", "neb_electronic_states": "The barrier may be based on energies from two different electronic states.", "neb_end_point": "The first end point is at least 0.438 eV higher than another geometry on the same side of the energy maximum, so the barrier from this end point is underestimated."}, "run_times": ["a first look at one charge, with several r²SCAN relaxations side by side, in our DFT code (97 atoms): 636 s on 16 vCPUs (AMD EPYC).", "a stretch of the search, which is many r²SCAN relaxations and elastic bands, in our DFT code, 13 runs (97 to 217 atoms): 459 to 7,604 s each on 16 vCPUs (AMD EPYC, Intel Xeon).", "r²SCAN single point, in our DFT code, 7 runs (97 atoms): 16 to 37 s each on 16 vCPUs (AMD EPYC, Intel Xeon).", "r²SCAN single point, at the higher cutoff and on the finer mesh, in our DFT code, 3 runs (217 atoms): 425 to 542 s each on 16 vCPUs (AMD EPYC).", "relaxations in r²SCAN and then in HSE06, in our DFT code, 2 runs (97 atoms): 261 to 318 s each on 16 vCPUs (AMD EPYC).", "elastic bands in r²SCAN and then in HSE06, with their ends' relaxations, in our DFT code (97 atoms): 3,092 s on 16 vCPUs (AMD EPYC).", "HSE06 single point, in our DFT code (97 atoms): 156 s on 16 vCPUs (AMD EPYC)."]}